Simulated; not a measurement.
{"formula": "Li(O2)4", "space_group": "R-3m", "property": "optical response and colour of a metal", "method": {"name": "r²SCAN", "program": "dft", "known_error": "In our tests on 21 metals, its reflectance near 633 nm missed the measured one by 4 percentage points in the median, but by 19 to 28 in copper, TiN and AuAl₂, and in an earlier test by 38 in VN."}, "notes": ["The spectrum is that of independent particles, without local fields or spin–orbit coupling. The free electrons' damping isn't calculated, but taken as 0.1 eV. The transitions between bands are smeared by 0.1 eV, and their lifetimes, which would smooth peaks and dips, are left out.", "A reflectance is a flat surface's at normal incidence, and the colour is that of its mirror reflection in daylight. They and ε are means over polarisations. The film is free-standing and has that mean ε, and the sunlight is AM1.5G. The sphere is far smaller than the wavelength, and a value for a range is a mean over photon energy. The dip is the lowest clear local minimum from 390 to 750 nm, and its place is only rough.", "These are the figures of the magnetic order that is given, and can change much with that order. The plasma energy and colour can be far off if the moments are false.", "The remaining notes are on the crystal's structure and ground state.", "r²SCAN can give a metal moments that are too large, or that the real one lacks, and can choose the wrong order."], "caution": "Some of these results are doubtful; see the notes after them.", "structure": {"cell": {"a": 5.764, "c": 11.387}, "sites": [["Li", "3a", 0, 0, 0], ["O", "6c", 0, 0, 0.4472], ["O", "18h", 0.1661, 0.8339, 0.7789]], "relaxed_in": "r²SCAN", "starting_structure": "a calculated one from the Alexandria database"}, "values": {"unscreened_plasma_energy_of_free_electrons_eV": null, "polarisation_of_plasmon_and_onset": "none, as they are those of the mean ε", "lowest_plasmon_eV": null, "interband_onset_eV": null, "reflectance_percent": {"450 nm": 11, "550 nm": 7, "633 nm": 3, "650 nm": 3}, "permittivity_at_633_nm": {"ε1": 1.9, "ε2": 0.02}, "dip_in_reflectance": {"wavelength_nm": 650, "reflectance_percent": 3}, "interband_ε2": {"0.5 eV": 14, "0.75 eV": 7.7, "1 eV": 3.3, "1.25 eV": 0.83, "1.5 eV": 0.09, "2 eV": 0.01, "3 eV": 1.9, "5 eV": 0.0}, "colour_CIELAB": {"L*": 30, "a*": -3, "b*": -17, "C*": 17}, "sunlight_absorbed_by_an_opaque_piece_percent": 72, "daylight_through_a_10_nm_film_percent": 95, "width_of_hyperbolic_range_eV": 0.56, "absorption_of_a_small_sphere_in_water_um2_per_um3": {"400 to 700 nm": 7.4, "700 to 1350 nm": 18}, "mean_interband_ε2_from_800_to_2500_nm": 4.6}, "ground_state": {"method": "r²SCAN", "program": "dft", "energy_above_hull_meV_per_atom": 56, "magnetic_order": "ferrimagnetic", "kind_of_order_is_decided_in_this_method": false}, "notes_on_the_results": {"notes": ["In this method it is a semimetal, whose few free carriers depend on how the Fermi level is smeared. Their plasma energy comes out about 0.4 eV (0.5 across c and 0.0 along c), which is too rough to count as a value, and the plasmon gets none either.", "Up to 8 eV, the mean ε₂ of the transitions between bands has local peaks of 2.2 at 2.9 eV, 10 at 6.9 eV and 5.3 at 7.7 eV. It is already over 1 at 0.3 eV, the lowest energy that is looked at, so no onset is given. But it falls under 1 higher up. Counting only energies below 5 eV, it stays there longest from 3.66 eV, and that stretch ends at 6.67 eV.", "At 633 nm, depending on the polarisation, it reflects 0% across c and 9% along c, a contrast of 9 points.", "Between 0.5 and 5 eV, a small sphere of it in water absorbs with its most prominent peak at 1.28 eV, where its cross-section for each volume is 89 μm² per μm³ and ε is −3.2 + 0.83i for the polarisation that absorbs most. The sphere's plasmon needs ε₁ near −3.5 and a small ε₂.", "From 1.08 eV to 1.64 eV the crystal is hyperbolic: ε₁ is negative for one polarisation and positive for another, and in both larger in size than ε₂. The loss matters least at 1.48 eV, where ε is −0.96 + 0.13i across c and 3.4 + 0.06i along c. Its lower end is set by the negative ε₁, and just beyond it ε is −4.3 + 4.5i across c. Its upper end is set by the negative ε₁, and just beyond it ε is −0.05 + 0.05i across c. The next widest such range is from 7.09 to 7.36 eV.", "The remaining notes are on the crystal's structure and ground state.", "The crystal's relaxation began in space group P1 with 9 atoms in the primitive cell, and ended within 0.03 Å of the higher symmetry of space group R-3m.", "The magnetic order is undecided, since the lowest states are too close to rank with confidence.", "The crystal's O₂ or O₃ groups have unpaired electrons, which r²SCAN spreads into a band. The superoxides of K, Rb and Cs are really insulators (Kováčik et al., 2012, arXiv:1206.1423), and this crystal may well be one too."]}, "run_times": {"this_property": ["r²SCAN single point with independent-particle optics (9 atoms, 392 k-points, 36 empty bands, spin-polarised): 9.4 min on 16 vCPUs (AMD EPYC)."]}}